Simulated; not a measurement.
{"formula": "Zr2Co", "space_group": "I4/mcm", "property": "relaxed structure and ground state", "method": {"name": "r²SCAN+rVV10", "program": "dft", "in_general": "The crystal is relaxed with density functional theory in a plane-wave PAW code, using r²SCAN+rVV10, with spin. That is r²SCAN, a meta-GGA functional, with the nonlocal rVV10 term for dispersion forces. DFT starts from a learned potential's guess (PET-MAD or PET-OMat) where that lies near the starting structure, and from the starting structure too where the guess goes far. A few collinear magnetic orders are tried wherever a moment survives, and the relaxation keeps the starting symmetry unless such an order lowers it. All this is at 0 K, for perfectly ordered crystals, without zero-point energy, spin–orbit coupling or a Hubbard U.", "caveats": ["In our tests, without rVV10, r²SCAN made most magnetic metals' net moments too large, a few by over half. A weak moment can be several times too large, and even a large one may not be real.", "r²SCAN puts the magnetic metals Cr, Fe and Co too low in energy beside many of their compounds, so one that has been made can seem unstable, most of all where that element is among its competing phases. In our tests, the formation energies of CoSb, Co₂P, Zr₂Co, HfCo₂, FeGe, FeSi and Cr₃Si lay about 0.1 to 0.2 eV per atom above measured ones, but those of Pt's alloys with Cr or Fe (CrPt₃, FePt, FePt₃ and Fe₃Pt) lay about as far below."]}, "notes": ["r²SCAN puts the magnetic metals Cr, Fe and Co too low in energy beside many of their compounds, so one that has been made can seem unstable, most of all where that element is among its competing phases. In our tests, the formation energies of CoSb, Co₂P, Zr₂Co, HfCo₂, FeGe, FeSi and Cr₃Si lay about 0.1 to 0.2 eV per atom above measured ones, but those of Pt's alloys with Cr or Fe (CrPt₃, FePt, FePt₃ and Fe₃Pt) lay about as far below.", "In our tests, without rVV10, r²SCAN made most magnetic metals' net moments too large, a few by over half. A weak moment can be several times too large, and even a large one may not be real."], "values": {"volume_Å3_per_atom": 18.41, "density_g_per_cm3": 7.26, "formation_energy_eV_per_atom": -0.164, "cohesive_energy_eV_per_atom": 5.81, "band_gap_eV": 0.0, "magnetic_order": "antiferromagnetic", "net_spin_moment_μB_per_formula_unit": 0.0, "largest_atomic_spin_moment_μB": 0.82}, "structure": {"cell": {"a": 6.299, "c": 5.568}, "sites": [["Zr", "8h", 0.1748, 0.6748, 0], ["Co", "4a", 0, 0, 0.25]], "relaxed_in": "r²SCAN+rVV10", "starting_structure": "a measured one from the Crystallography Open Database", "before_relaxation": {"space_group": "I4/mcm", "cell": {"a": 6.364, "c": 5.518}, "sites": [["Zr", "8h", 0.1704, 0.6704, 0], ["Co", "4a", 0, 0, 0.25]]}}, "measured": ["Measured at an unlisted temperature: a = 6.364 Å and c = 5.518 Å (Havinga et al., Journal of the Less-Common Metals 27, 169, 1972; COD 1524514). The relaxed volume is 1.1% smaller. In the measured cell, the relaxed fractional coordinates put every atom within 0.04 Å of its measured place."], "notes_on_the_results": {"notes": ["Relaxed Zr₂Co: space group I4/mcm, 6 atoms in the primitive cell, 18.41 Å³ per atom, 7.26 g/cm³", "Neighbours: Zr has 4 Co at 2.71 Å and 11 Zr at 3.09 to 3.55 Å. Co has 8 Zr at 2.71 Å and 2 Co at 2.78 Å.", "Formation energy: −0.164 eV per atom, from ω-Zr (space group P6/mmm, lower in r²SCAN+rVV10 than its usual form) and ferromagnetic fcc Co (space group Fm-3m, lower in r²SCAN+rVV10 than its usual form).", "Cohesive energy: 5.81 eV per atom, from free atoms. The elements' own are Zr 5.98, Co 4.99. The calculated values leave out spin–orbit coupling.", "Magnetism: antiferromagnetic, with no net moment. Spins are opposed in all of the Co–Co pairs at 2.78 Å. The moments within atomic spheres, whose radii are about 0.4 of each atom's shortest bond and so grow with it, are Co ±0.82 μB.", "This is the lowest state found from ten collinear starts. On the structure relaxed from parallel spins, rougher runs with fewer k-points give the states these energies in meV per Co, by the share of Co–Co pairs that are opposed: this order (all at 2.76 Å and half at 4.45 Å), −15.8; parallel (0.5 μB on Co), 0; half at 2.76 Å and half at 4.45 Å (0.4 μB on Co), +1.7; all at 2.76 Å and none at 4.45 Å (0.5 μB on Co), +2.9. With each relaxed and with the full k-points, this state lies 16.0 meV per Co below parallel spins. The list leaves out further states, from +3.7 up.", "This order strains the crystal by up to 0.3%, which is averaged out in the structure above.", "Band gap (r²SCAN+rVV10): none, so it is a metal. The density of states at the Fermi level, averaged over about 0.1 eV, is 0.87 per eV per atom."]}, "run_times": {"this_calculation": ["r²SCAN+rVV10 single point, 7 runs: from 6 s (6 atoms, 5×5×5 k-mesh, spin-polarised) to 26 s (6 atoms, 768 k-points, spin-polarised) on 4 vCPUs (AMD EPYC), summing to 93 s.", "r²SCAN+rVV10 single point, 7 runs (spin-polarised): from 6 s (12 atoms, 144 k-points, light settings) to 32 s (24 atoms, 72 k-points, light settings) on 16 vCPUs, summing to 1.9 min.", "r²SCAN+rVV10 relaxation, 2 runs (spin-polarised): 5 s (6 atoms, 7×7×7 k-mesh, 4 steps) and 18 s (12 atoms, 180 k-points, 5 steps) on 16 vCPUs (AMD EPYC).", "r²SCAN+rVV10 single point, 2 runs (spin-polarised, light settings): 43 s (12 atoms, 144 k-points) and 1.7 min (6 atoms, 7×7×7 k-mesh) on 4 vCPUs (AMD EPYC).", "r²SCAN+rVV10 single point with band energies (12 atoms, 384 k-points, bands at 193 k-points, spin-polarised): 39 s on 16 vCPUs (Intel Xeon).", "Together these used 63 vCPU-minutes."]}}